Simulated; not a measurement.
{"formula": "Li2IrO3", "space_group": "C2/m", "property": "the optical frequencies, with the atoms that move in each", "method": {"name": "lattice dynamics at Γ, starting from the crystal as relaxed in PBE+D3", "program": "our DFT code", "run_in": "PBE+D3", "as_run": ["Our DFT code calculated the vibrations at Γ by perturbation theory in PBE+D3, for the relaxed crystal, in its magnetic order."], "in_general": "The harmonic frequencies at the zone centre of the primitive cell are calculated in the ground state's own method and magnetic order, for a metal or an insulator. They leave out the longitudinal shift, anharmonicity and the rest of the zone, so they can't show that a crystal is stable. Against 15 or more crystals' measurements, r²SCAN's and HSE06's highest frequency was typically 2 or 3% off, more if soft. Our DFT code gives the force constants, or VASP the forces on displaced atoms, from which our own scripts take them. The scripts impose the crystal's symmetry and the acoustic sum rule, and find the modes.", "caveats": ["The ground state's runs didn't search the filling of the open d or f shell, so a state of lower energy, perhaps with a gap, may have been missed."]}, "notes": ["Our DFT code calculated the vibrations at Γ by perturbation theory in PBE+D3, for the relaxed crystal, in its magnetic order."], "caution": "Some of these results are doubtful; see the notes after them.", "values": {"lowest_optical_vibration_at_Γ_in_cm⁻¹": -104, "highest_vibration_at_Γ_without_the_longitudinal_shift_in_cm⁻¹": 618}, "structure": {"cell": {"a": 4.956, "b": 8.967, "c": 5.078, "beta": 108.67}, "sites": [["Li", "2a", 0, 0, 0], ["Li", "2d", 0, 0.5, 0.5], ["Li", "4g", 0, 0.3401, 0], ["Ir", "4h", 0, 0.1701, 0.5], ["O", "4i", 0.2301, 0, 0.7286], ["O", "8j", 0.25, 0.1678, 0.2543]], "relaxed_in": "PBE+D3", "starting_structure": "a calculated one from the Open Quantum Materials Database"}, "notes_on_the_results": {"notes": ["Optical vibrations at Γ in cm⁻¹, each with the element that has the largest share of its kinetic energy: 104i (82% Ir), 164 (93% Ir), 187 (96% Li), 216 (89% Ir), 221 (89% Li), 250 (70% Li), 276 (98% O), 284 (70% O), 295 (54% Li), 297 (89% Li), 314 (63% O), 315 (79% O), 324 (97% Li), 327 (96% Li), 348 (98% Li), 349 (73% O), 368 (77% Li), 386 (85% Li), 393 (95% O), 401 (81% Li), 451 (77% Li), 452 (90% O), 494 (86% O), 494 (70% O), 495 (97% O), 497 (80% O), 512 (92% O), 519 (82% O), 533 (100% O), 534 (99% O), 545 (64% O), 555 (99% O), 618 (100% O).", "An imaginary frequency means that in PBE+D3 the crystal would distort along that vibration. Moving the atoms along the vibration at 104i cm⁻¹ would lower the space group to P-1.", "By site, the lowest vibration's kinetic energy is 82% Ir and 12% O2.", "With an imaginary vibration, no element's frequency in step with its copies is given, nor the root mean square of all."], "on_the_method": {"caveats": ["An imaginary frequency means that in PBE+D3 the crystal would distort along that vibration."]}}, "run_times": {"this_calculation": ["Our DFT code, PBE+D3 DFPT Γ-point phonons with their ground state (24 atoms, 432 k-points, spin-polarised): 75 min on 16 vCPUs (AMD EPYC)."]}}